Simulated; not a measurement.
{"formula": "PbAl2Ti2O8", "space_group": "P-3", "property": "effective masses", "method": {"name": "r²SCAN without spin–orbit coupling or phonons, as the bare bands' conductivity masses, averaged over each edge's carriers at 300 K", "program": "The DFT code and BoltzTraP2 26.3.1"}, "notes": ["A carrier's mass is the harmonic mean over directions.", "The distance to the next band is the least at one k-point, among the states within 0.1 eV of the edge.", "Spin–orbit coupling on its heavy atoms can change the masses markedly.", "The remaining notes are on the crystal's structure and ground state.", "In a wide-gap oxide of Ti, V, Nb, Ta, Mo or W, the gap in r²SCAN is typically 0 to 15% below the measured edge of absorption, by our tests.", "With spin–orbit coupling a gap in r²SCAN is usually too narrow, so it needn't be nearer the real one than the gap without."], "caution": "Some of these results are doubtful; see the notes after them.", "values": {"electron_mass_mₑ": 5.9, "electron_masses_by_direction_mₑ": {"in the ab plane": 5.7, "along c": 6.2}, "electron_density_of_states_mass_mₑ": 11, "effective_density_of_conduction_states_at_300_K_per_cm3": 9.3e+20, "conduction_bottom_at": "M", "distance_to_the_next_conduction_band_eV": 0.0, "hole_mass_mₑ": 7.4, "hole_masses_by_direction_mₑ": {"in the ab plane": 8.5, "along c": 6.0}, "hole_density_of_states_mass_mₑ": 8.1, "effective_density_of_valence_states_at_300_K_per_cm3": 5.7e+20, "valence_top_at": "Γ", "distance_to_the_next_valence_band_eV": 0.38}, "structure": {"cell": {"a": 5.474, "c": 7.727}, "sites": [["Pb", "1a", 0, 0, 0], ["Al", "2d", "1/3", "2/3", 0.272], ["Ti", "2d", "1/3", "2/3", 0.7235], ["O", "2d", "1/3", "2/3", 0.4966], ["O", "6g", 0.0069, 0.3928, 0.1945]], "relaxed_in": "r²SCAN", "starting_structure": "a calculated one, made by putting other elements into a structure from the Materials Project or the Crystallography Open Database and relaxing it with the learned potential PET-OMat"}, "ground_state": {"method": "r²SCAN", "program": "dft", "energy_above_hull_meV_per_atom": 86, "magnetic_order": "none"}, "notes_on_the_results": {"on_the_method": {"known_error": "We have no test on bands as narrow as its electrons' and holes', whose masses depend strongly on the functional, and whose real carriers often hop as small polarons."}}, "run_times": {"this_property": ["r²SCAN single point with band energies (13 atoms, 48 k-points, bands at 52 k-points): 12 s on 4 vCPUs (Intel Xeon).", "r²SCAN single point with band energies, 4 runs (13 atoms, 48 k-points): from 7 s (bands at 93 k-points) to 15 s (bands at 320 k-points) on 16 vCPUs, summing to 43 s.", "BoltzTraP2, band interpolation and Boltzmann transport (13 atoms, 8 bands, 406 irreducible k-points): 7 s on 4 vCPUs (Intel Xeon).", "Together these used 13 vCPU-minutes."]}}